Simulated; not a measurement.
{"formula": "Sr", "space_group": "Fm-3m", "property": "the elastic constants, and the bulk, shear and Young's moduli", "method": {"name": "small strains, starting from the crystal as relaxed in rev-vdW-DF2", "program": "VASP 6.6.1", "run_in": "rev-vdW-DF2", "as_run": ["VASP strained the relaxed crystal, in rev-vdW-DF2."], "in_general": "The cell is strained slightly along each independent direction, its atoms are relaxed, and the elastic constants are read from the stresses, in the ground state's own method and magnetic order. The moduli are Hill's means for a dense polycrystal at 0 K. They say how a perfect crystal gives at first, and nothing of when it yields or breaks. Our DFT code, VASP or ABINIT gives the forces and stresses, and our own scripts fit the constants to them. Outside our DFT code they also relax the atoms, and they correct VASP's stress for its cutoff."}, "notes": ["VASP strained the relaxed crystal, in rev-vdW-DF2."], "caution": "Some of these results are doubtful; see the notes after them.", "values": {"bulk_modulus_in_GPa": 13, "shear_modulus_in_GPa": 7, "Young's_modulus_in_GPa": 18}, "structure": {"cell": {"a": 5.938}, "sites": [["Sr", "4a", 0, 0, 0]], "relaxed_in": "rev-vdW-DF2", "starting_structure": "a measured one from the Crystallography Open Database"}, "notes_on_the_results": {"notes": ["Elastic constants in GPa (atoms relaxed under strains of about 2%): C₁₁ = 15.3, C₁₂ = 11.1, C₄₄ = 15.3.", "A polycrystal, by Hill's mean: bulk modulus 12.5 GPa, shear modulus 7.2 GPa, Young's modulus 18.1 GPa, Poisson's ratio 0.26. The crystal is so anisotropic that the mean is only a rough guide, since Reuss's and Voigt's bounds put the shear modulus between 4.4 and 10.0 GPa."]}, "run_times": {"this_calculation": ["The learned potential PET-OMat, finite-difference Hessian to precondition DFT's relaxation, 2 runs (1 atom): 1 s each on 4 vCPUs (Intel Xeon).", "VASP, rev-vdW-DF2 relaxation in a fixed cell for the elastic constants, 2 runs (1 atom, 20×20×20 k-mesh, 1 step): 55 to 79 s each on 16 vCPUs (Intel Xeon).", "Together these used 36 vCPU-minutes."]}}